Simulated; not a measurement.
{"formula": "ZnCO3", "space_group": "R-3c", "property": "point defect", "of": {"defect": "interstitial O"}, "method": {"name": "r²SCAN supercell at one k-point, searched from several starting structures in PBEsol, corrected for its size, and set against HSE06's band edges", "program": "VASP 6.6.1, with our DFT code for the band edges and the permittivity, and pydefect 0.10.1 for the correction", "known_error": "This sort of defect wasn't checked systematically, but donors' levels deeper than 0.1 eV were 0.4 eV from measured ones on average, and anion vacancies' 0.6 eV; formation energies were 0.5 eV off for Schottky and Frenkel pairs, nearly all in halides, and a like calculation of neutral oxygen vacancies was 0.8 eV off."}, "notes": ["Charges from +2 to −2 were calculated, in a supercell of 110 atoms whose images lie 10.3 Å apart. There, at one mean-value k-point, away from Γ, VASP relaxed 16 defect structures with PBEsol, and then, with r²SCAN, the best at each charge that the defect held. A relaxation stops, often at its first step in the second functional, once it is predicted to gain under 4 meV more in the first or 8 meV in the second, and that gain is counted. One that runs out of steps may have up to 50 meV left. The size correction (after Kumagai and Oba) uses a static permittivity of 8.9 to 10.1 by axis.", "The remaining notes are on the crystal's structure and ground state.", "The gap in r²SCAN is typically 20 to 30% too narrow, by our tests."], "caution": "Some of these results are doubtful; see the notes after them.", "values": {"host_band_gap_eV": 5.83, "stable_charges": [1, 0, -1, -2], "transition_levels": [{"charges": "+1/0", "above_valence_band_eV": 0.69, "below_conduction_band_eV": 5.13}, {"charges": "0/-1", "above_valence_band_eV": 2.64, "below_conduction_band_eV": 3.19}, {"charges": "-1/-2", "above_valence_band_eV": 2.84, "below_conduction_band_eV": 2.99}], "formation_energy_with_fermi_level_at_valence_band_top_eV": {"+2": 3.88, "+1": 3.44, "0": 4.13, "-1": 6.77, "-2": 9.61}, "formation_energy_with_fermi_level_in_mid_gap_eV": 3.78, "growth_for_these_energies": {"favours_the_defect": "most", "chemical_potentials_from_elements_at_0_K_eV": {"O": -1.1}, "in_equilibrium_with": ["O₂ gas at 1000 K and 1 bar"]}, "opposite_growth": {"chemical_potentials_from_elements_at_0_K_eV": {"O": -2.3}, "in_equilibrium_with": ["elemental C", "solid ZnO from the Materials Project"], "adds_to_formation_energy_eV": 1.2}, "unpaired_electrons": {"+1": 1, "0": 0, "-1": 1, "-2": 0}, "capture_of_a_carrier": {"charge_before": -1, "captures": "electron", "zero_phonon_line_eV": 2.99, "relaxation_energy_eV": 2.2, "mean_phonon_energy_meV": 90, "huang_rhys_factor": null, "classical_barrier_to_nonradiative_capture_eV": 0.07, "emission_peak_if_radiative_eV": null, "emission_width_at_300_K_eV": null}}, "structure": {"cell": {"a": 4.65, "c": 14.959}, "sites": [["Zn", "6b", 0, 0, 0], ["C", "6a", 0, 0, 0.25], ["O", "18e", 0.2763, 0, 0.25]], "relaxed_in": "r²SCAN", "starting_structure": "a measured one from the Crystallography Open Database"}, "ground_state": {"method": "r²SCAN", "program": "our DFT code", "energy_above_hull_meV_per_atom": 0, "magnetic_order": "none"}, "notes_on_the_results": {"notes": ["Aligned by the mean electrostatic potential, HSE06's valence-band top lies 0.97 eV below r²SCAN's, and its conduction-band bottom 0.48 eV above r²SCAN's, whose gap is 4.37 eV with the supercell's settings. Unless it is said below, a deep level stays put while those edges move, so its depth changes by that edge's shift.", "At a charge of −2, it has 1 C at 1.36 Å and 2 Zn at 1.97 to 2.11 Å, and one O atom has moved 0.8 Å away from it. At a charge of −1, with one unpaired electron and 91% of the atoms' spin on two O, it has 1 C at 1.37 Å and 1 Zn at 1.97 Å, and one O atom has moved 1.0 Å away from it. At a charge of 0, it has 1 O at 1.42 Å. At a charge of +1, with one unpaired electron and 60% of the atoms' spin on two O, it has 1 O at 1.37 Å.", "At a charge of +2 it or the atoms near it can rearrange, but the best such structure that was found misses being stable by 0.44 eV where it comes nearest: it has 2 O at 1.45 Å.", "From its element at 0 K, whatever else that would form, it costs 1.10 eV less.", "At a charge of −1 the defect can capture an electron from the conduction-band bottom, which frees 2.99 eV. The atoms then move, by 6.5 amu^½ Å in mass-weighted distance, and give 2.20 eV to phonons, so the emission peaks at 0.79 eV. Of that relaxation, 0.46 eV is the correction for the cell's size, mostly for the ions' polarisation beyond it. The motion and its forces are only those within the cell. By the forces that set off that motion, the phonons' mean energy is 90 meV, and so the Huang–Rhys factor is 24. That makes the band 1.05 eV wide at half its height in the cold, and 1.08 eV at 300 K. The two states' parabolas cross 0.07 eV up, which is the classical barrier to capture without light. Any error in HSE06's gap passes into these energies. Stiff modes rule the phonons' mean energy, and far softer ones the atoms' motion, so that Huang–Rhys factor can't be trusted. By these energies so much of what the capture frees goes to phonons that it would hardly give light, so its peak and width are only for information. The electron is taken from its band's edge, though by this method it first traps itself in this crystal, by 0.59 eV, which would lower the zero-phonon line by as much. In our tests in GaN, this method's emission peaks were 0.15 to 0.9 eV too low.", "O₂ is taken as no richer than at 1000 K and 1 bar, and all else is at 0 K. With the Fermi level less than 1.02 eV below the conduction-band bottom its energy is below zero, so it would form until it had pushed the Fermi level back.", "The level (+1/0) lies inside r²SCAN's own valence band, and would leave the gap if it moved with that edge to HSE06's. The charge −1 is stable by only 0.10 eV, which is within this method's error, so it may not be stable at all. Each charge's spin was chosen at a k-point that splits degenerate levels, and in PBEsol unless another came close there, so a higher one may be the true one. Only its likeliest places were calculated, so a lower one may have been missed. Only the nearest neighbours are listed, so longer bonds may be left out. HSE06 often makes so wide a gap too narrow, by a few tenths of an eV or, in the widest, by over 2 eV, so levels may lie further from one edge or both than is given, and one just inside the true gap may be missed. The edges' error also passes into the formation energies of charged states, and of those with a shallow or localised carrier.", "The remaining notes are on the crystal's structure and ground state.", "Learned potentials relaxed some other structures of this formula and put them higher, and DFT didn't calculate them, so one may still be lower."]}, "run_times": {"this_property": ["Our DFT code, r²SCAN single point (10 atoms, 100 k-points): 6 s on 4 vCPUs (AMD EPYC).", "Our DFT code, HSE06 single point with band energies (10 atoms, 4×4×4 k-mesh, bands at 2 k-points): 12 s on 16 vCPUs (AMD EPYC).", "Our DFT code, r²SCAN single point with band energies (10 atoms, 200 k-points, bands at 4 k-points): 6 s on 4 vCPUs (AMD EPYC).", "Our DFT code, r²SCAN DFPT Γ-point phonons, permittivity and Born charges with their ground state (10 atoms, 100 k-points, further k-points of its own for the field's response): 12 s on 16 vCPUs (AMD EPYC).", "pydefect, finite-size charge corrections, 17 runs: 2 to 3 s each on 4 vCPUs (AMD EPYC), summing to 38 s.", "Its runs, timed or not, include those on the perfect crystal, and any on an element, but not those behind its hull of competing phases."]}}